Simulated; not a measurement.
{"series": "Ions by the loss of CH2SiMe3 from M(CH2SiMe3)Cl2, in the gas", "what_changes": "the central atom, M", "about": "These values are gathered from the members' own records, and the series may have further members that aren't given here. A pair of members is compared in the methods that have both. The methods disagree on it if two put it in opposite orders, each by more than any stated margin, and it's otherwise too close to tell if one is within that margin. Signs are counted likewise. A percentage is null where the mean size is within the margin. Agreement between methods doesn't show that they're right.", "quantities": [{"quantity": "the threshold at 0 K of dissociative attachment, with the electron on what is lost, in eV", "methods_and_checks": ["A threshold is the least energy that an electron has to bring for the parts at rest, with no barrier or resonance calculated, and a negative one means that the step gives out energy. Single points in PySCF, in a triple-zeta basis with diffuse functions (quadruple zeta for CCSD(T)), on ωB97X-D3(BJ) structures, with a shared spin–orbit shift and, unless the value is vertical, zero-point energy. A member may never have been made. Each ion has the lowest form that any start reached. Other isomers weren't searched for, and may lie lower. Thresholds of attachment aren't checked against measurements."], "members": [{"member": "e⁻ + B(CH2SiMe3)Cl2 → BCl2 + CH2SiMe3⁻", "ωB97M-V": 3.87, "PBE0-D3(BJ)": 3.82, "r²SCAN-D4": 3.61, "B2GP-PLYP-D3(BJ)": 3.81, "CCSD(T)": 3.73}, {"member": "e⁻ + Al(CH2SiMe3)Cl2 → AlCl2 + CH2SiMe3⁻", "ωB97M-V": 2.89, "PBE0-D3(BJ)": 2.82, "r²SCAN-D4": 2.7, "B2GP-PLYP-D3(BJ)": 2.83, "CCSD(T)": 2.75}, {"member": "e⁻ + Ga(CH2SiMe3)Cl2 → GaCl2 + CH2SiMe3⁻", "ωB97M-V": 2.43, "PBE0-D3(BJ)": 2.48, "r²SCAN-D4": 2.37, "B2GP-PLYP-D3(BJ)": 2.54}, {"member": "e⁻ + In(CH2SiMe3)Cl2 → InCl2 + CH2SiMe3⁻", "ωB97M-V": 1.93, "PBE0-D3(BJ)": 1.94, "r²SCAN-D4": 1.81, "B2GP-PLYP-D3(BJ)": 2.0}], "agreement": {"margin": 0.05, "all methods": {"on_each_member's_sign": {"agree": 4, "disagree": 0}, "on_each_pair's_order": {"agree": 6, "disagree": 0}}, "PBE0-D3(BJ) against ωB97M-V": {"on_each_member's_sign": {"agree": 4, "disagree": 0}, "on_each_pair's_order": {"agree": 6, "disagree": 0}, "mean_difference": -0.015, "mean_absolute_difference_as_percent_of_the_mean_size": 1.6, "mean_absolute_difference_in_changes_between_members_as_percent_of_their_mean_size": 6.7}, "r²SCAN-D4 against ωB97M-V": {"on_each_member's_sign": {"agree": 4, "disagree": 0}, "on_each_pair's_order": {"agree": 6, "disagree": 0}, "mean_difference": -0.158, "mean_absolute_difference_as_percent_of_the_mean_size": 5.7, "mean_absolute_difference_in_changes_between_members_as_percent_of_their_mean_size": 10.7}, "B2GP-PLYP-D3(BJ) against ωB97M-V": {"on_each_member's_sign": {"agree": 4, "disagree": 0}, "on_each_pair's_order": {"agree": 6, "disagree": 0}, "mean_difference": 0.015, "mean_absolute_difference_as_percent_of_the_mean_size": 2.7, "mean_absolute_difference_in_changes_between_members_as_percent_of_their_mean_size": 10.2}, "CCSD(T) against ωB97M-V": {"on_each_member's_sign": {"agree": 2, "disagree": 0}, "on_each_pair's_order": {"agree": 1, "disagree": 0}, "mean_difference": -0.14, "mean_absolute_difference_as_percent_of_the_mean_size": 4.1, "mean_absolute_difference_in_changes_between_members_as_percent_of_their_mean_size": 0.0}}}, {"quantity": "the threshold at 0 K of dissociative ionisation, in eV", "methods_and_checks": ["A threshold is the least energy that an electron has to bring for the parts at rest, with no barrier or resonance calculated, and a negative one means that the step gives out energy. Single points in PySCF, in a triple-zeta basis with diffuse functions (quadruple zeta for CCSD(T)), on ωB97X-D3(BJ) structures, with a shared spin–orbit shift and, unless the value is vertical, zero-point energy. A member may never have been made. Each ion has the lowest form that any start reached. Other isomers weren't searched for, and may lie lower. The check that follows covers only the members that are marked as within it. On 16 measured thresholds of dissociative ionisation (of halomethanes, three hydrides and three carbonyls), ωB97M-V is off by a mean of 0.25 eV (2.1%), which passes the limit of 3% that was set beforehand, as do its trends."], "members": [{"member": "e⁻ + B(CH2SiMe3)Cl2 → BCl2⁺ + CH2SiMe3 + 2 e⁻", "ωB97M-V": 11.95, "PBE0-D3(BJ)": 11.98, "r²SCAN-D4": 11.78, "B2GP-PLYP-D3(BJ)": 11.9, "CCSD(T)": 11.98}, {"member": "e⁻ + Al(CH2SiMe3)Cl2 → AlCl2⁺ + CH2SiMe3 + 2 e⁻", "ωB97M-V": 11.49, "PBE0-D3(BJ)": 11.48, "r²SCAN-D4": 11.34, "B2GP-PLYP-D3(BJ)": 11.43, "CCSD(T)": 11.49}, {"member": "e⁻ + Ga(CH2SiMe3)Cl2 → GaCl2⁺ + CH2SiMe3 + 2 e⁻", "ωB97M-V": 11.42, "PBE0-D3(BJ)": 11.38, "r²SCAN-D4": 11.33, "B2GP-PLYP-D3(BJ)": 11.43}, {"member": "e⁻ + In(CH2SiMe3)Cl2 → InCl2⁺ + CH2SiMe3 + 2 e⁻", "ωB97M-V": 10.89, "PBE0-D3(BJ)": 10.8, "r²SCAN-D4": 10.74, "B2GP-PLYP-D3(BJ)": 10.91}], "agreement": {"margin": 0.05, "all methods": {"on_each_member's_sign": {"agree": 4, "disagree": 0}, "on_each_pair's_order": {"agree": 5, "disagree": 0, "too_close_to_tell": 1}}, "PBE0-D3(BJ) against ωB97M-V": {"on_each_member's_sign": {"agree": 4, "disagree": 0}, "on_each_pair's_order": {"agree": 6, "disagree": 0}, "mean_difference": -0.0275, "mean_absolute_difference_as_percent_of_the_mean_size": 0.4, "mean_absolute_difference_in_changes_between_members_as_percent_of_their_mean_size": 12.0}, "r²SCAN-D4 against ωB97M-V": {"on_each_member's_sign": {"agree": 4, "disagree": 0}, "on_each_pair's_order": {"agree": 5, "disagree": 0, "too_close_to_tell": 1}, "mean_difference": -0.14, "mean_absolute_difference_as_percent_of_the_mean_size": 1.2, "mean_absolute_difference_in_changes_between_members_as_percent_of_their_mean_size": 7.4}, "B2GP-PLYP-D3(BJ) against ωB97M-V": {"on_each_member's_sign": {"agree": 4, "disagree": 0}, "on_each_pair's_order": {"agree": 5, "disagree": 0, "too_close_to_tell": 1}, "mean_difference": -0.02, "mean_absolute_difference_as_percent_of_the_mean_size": 0.3, "mean_absolute_difference_in_changes_between_members_as_percent_of_their_mean_size": 9.2}, "CCSD(T) against ωB97M-V": {"on_each_member's_sign": {"agree": 2, "disagree": 0}, "on_each_pair's_order": {"agree": 1, "disagree": 0}, "mean_difference": 0.015, "mean_absolute_difference_as_percent_of_the_mean_size": 0.1, "mean_absolute_difference_in_changes_between_members_as_percent_of_their_mean_size": 6.5}}}, {"quantity": "the threshold at 0 K of dissociative attachment, with the electron on what remains, in eV", "methods_and_checks": ["A threshold is the least energy that an electron has to bring for the parts at rest, with no barrier or resonance calculated, and a negative one means that the step gives out energy. Single points in PySCF, in a triple-zeta basis with diffuse functions (quadruple zeta for CCSD(T)), on ωB97X-D3(BJ) structures, with a shared spin–orbit shift and, unless the value is vertical, zero-point energy. A member may never have been made. Each ion has the lowest form that any start reached. Other isomers weren't searched for, and may lie lower. Thresholds of attachment aren't checked against measurements."], "members": [{"member": "e⁻ + B(CH2SiMe3)Cl2 → BCl2⁻ + CH2SiMe3", "ωB97M-V": 3.31, "PBE0-D3(BJ)": 3.38, "r²SCAN-D4": 3.21, "B2GP-PLYP-D3(BJ)": 3.37, "CCSD(T)": 3.2}, {"member": "e⁻ + Al(CH2SiMe3)Cl2 → AlCl2⁻ + CH2SiMe3", "ωB97M-V": 1.33, "PBE0-D3(BJ)": 1.32, "r²SCAN-D4": 1.3, "B2GP-PLYP-D3(BJ)": 1.37, "CCSD(T)": 1.32}, {"member": "e⁻ + Ga(CH2SiMe3)Cl2 → GaCl2⁻ + CH2SiMe3", "ωB97M-V": 0.18, "PBE0-D3(BJ)": 0.22, "r²SCAN-D4": 0.11, "B2GP-PLYP-D3(BJ)": 0.29}, {"member": "e⁻ + In(CH2SiMe3)Cl2 → InCl2⁻ + CH2SiMe3", "ωB97M-V": -0.51, "PBE0-D3(BJ)": -0.55, "r²SCAN-D4": -0.7, "B2GP-PLYP-D3(BJ)": -0.56}], "agreement": {"margin": 0.05, "all methods": {"on_each_member's_sign": {"agree": 4, "disagree": 0}, "on_each_pair's_order": {"agree": 6, "disagree": 0}}, "PBE0-D3(BJ) against ωB97M-V": {"on_each_member's_sign": {"agree": 4, "disagree": 0}, "on_each_pair's_order": {"agree": 6, "disagree": 0}, "mean_difference": 0.015, "mean_absolute_difference_as_percent_of_the_mean_size": 3.0, "mean_absolute_difference_in_changes_between_members_as_percent_of_their_mean_size": 3.0}, "r²SCAN-D4 against ωB97M-V": {"on_each_member's_sign": {"agree": 4, "disagree": 0}, "on_each_pair's_order": {"agree": 6, "disagree": 0}, "mean_difference": -0.0975, "mean_absolute_difference_as_percent_of_the_mean_size": 7.3, "mean_absolute_difference_in_changes_between_members_as_percent_of_their_mean_size": 4.0}, "B2GP-PLYP-D3(BJ) against ωB97M-V": {"on_each_member's_sign": {"agree": 4, "disagree": 0}, "on_each_pair's_order": {"agree": 6, "disagree": 0}, "mean_difference": 0.04, "mean_absolute_difference_as_percent_of_the_mean_size": 4.9, "mean_absolute_difference_in_changes_between_members_as_percent_of_their_mean_size": 4.0}, "CCSD(T) against ωB97M-V": {"on_each_member's_sign": {"agree": 2, "disagree": 0}, "on_each_pair's_order": {"agree": 1, "disagree": 0}, "mean_difference": -0.06, "mean_absolute_difference_as_percent_of_the_mean_size": 2.6, "mean_absolute_difference_in_changes_between_members_as_percent_of_their_mean_size": 5.1}}}]}